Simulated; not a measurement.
{"formula": "La2Pd3AgZn4", "space_group": "P-4m2", "property": "optical response and colour of a metal", "method": {"name": "r²SCAN", "program": "dft", "known_error": "In our tests on 21 metals, its reflectance near 633 nm missed the measured one by 4 percentage points in the median, but by 19 to 28 in copper, TiN and AuAl₂, and in an earlier test by 38 in VN."}, "notes": ["The spectrum is that of independent particles, without local fields or spin–orbit coupling. The free electrons' damping isn't calculated, but taken as 0.1 eV. The transitions between bands are smeared by 0.1 eV, and their lifetimes, which would smooth peaks and dips, are left out.", "A reflectance is a flat surface's at normal incidence, and the colour is that of its mirror reflection in daylight. They and ε are means over polarisations. The film is free-standing and has that mean ε, and the sunlight is AM1.5G. The sphere is far smaller than the wavelength, and a value for a range is a mean over photon energy. The dip is the lowest clear local minimum from 390 to 750 nm, and its place is only rough.", "r²SCAN misplaces the f levels of La, so the transitions from or to them are unreliable.", "The lowest plasmon is taken as the first energy at which ε₁ rises through zero with an ε₂ under 2, or under 5 if that zero is sharp. The strongest peak of energy loss can lie far higher. Over 8 eV ε₁ often grazes zero, so the plasmon can be many eV wide, and another zero could have counted. Its energy hasn't been tested against measurement."], "values": {"unscreened_plasma_energy_of_free_electrons_eV": 4.77, "least_unscreened_plasma_energy_over_polarisations_eV": 3.94, "polarisation_of_plasmon_and_onset": "across c", "lowest_plasmon_eV": 10.95, "interband_onset_eV": null, "reflectance_percent": {"450 nm": 51, "550 nm": 57, "633 nm": 59, "650 nm": 62}, "permittivity_at_633_nm": {"ε1": -6.5, "ε2": 11}, "dip_in_reflectance": {"wavelength_nm": 390, "reflectance_percent": 44}, "interband_ε2": {"0.5 eV": 91, "0.75 eV": 58, "1 eV": 39, "1.25 eV": 24, "1.5 eV": 15, "2 eV": 11, "3 eV": 8.0, "5 eV": 4.3}, "plasmonic_quality_−ε1/ε2_at_633_nm": 0.6, "colour_CIELAB": {"L*": 80, "a*": -2, "b*": 5, "C*": 6}, "sunlight_absorbed_by_an_opaque_piece_percent": 32, "daylight_through_a_10_nm_film_percent": 33, "width_of_hyperbolic_range_eV": 0.0, "absorption_of_a_small_sphere_in_water_um2_per_um3": {"400 to 700 nm": 26, "700 to 1350 nm": 4.4}, "mean_interband_ε2_from_800_to_2500_nm": 41}, "structure": {"cell": {"a": 4.269, "c": 10.786}, "sites": [["La", "2g", 0, 0.5, 0.2544], ["Pd", "1a", 0, 0, 0], ["Pd", "2g", 0, 0.5, 0.6319], ["Ag", "1b", 0.5, 0.5, 0], ["Zn", "1c", 0.5, 0.5, 0.5], ["Zn", "1d", 0, 0, 0.5], ["Zn", "2g", 0, 0.5, 0.8668]], "relaxed_in": "r²SCAN", "starting_structure": "a calculated one from the Alexandria database"}, "ground_state": {"method": "r²SCAN", "program": "dft", "energy_above_hull_meV_per_atom": 42, "magnetic_order": "none"}, "notes_on_the_results": {"notes": ["The free electrons' plasma energy is 4.77 eV (5.1 across c and 3.9 along c). The plasmon is given for light polarised across c, where the crystal conducts best. That polarisation's ε₁ first rises through zero at 7.28 eV, but with an ε₂ of 3.0 that is too damped to count as a plasmon. With such a loss a zero counts only if its width is under a fifth of its energy, and this one's width is 4.83 eV. The lowest zero that is sharp, or has little loss, is the plasmon at 10.95 eV.", "For light polarised across c, the ε₂ of the transitions between bands is already over 1 at 0.3 eV, the lowest energy that is looked at, so no onset is given. A clear window, in which it stays under 1 just above the plasmon, is looked for only where the plasmon lies under 5 eV.", "At 633 nm, by axis, ε is −4.7 + 11i across c and −10 + 9.9i along c. Depending on the polarisation, it reflects 55% across c and 69% along c, a contrast of 14 points.", "The absorption of a small sphere of it in water has no strong, clear peak between 0.5 and 5 eV, but rises to 96 μm² per μm³ by 5 eV. The sphere's plasmon needs ε₁ near −3.5 and a small ε₂.", "From 2.90 eV to 3.36 eV, ε₁ is negative for one polarisation and positive for another, and that is the widest of several such stretches. But to count as hyperbolic it has to be larger in size than ε₂ in both, and no such range is 0.05 eV wide. Within that stretch it comes nearest at 3.04 eV, where ε is −3.3 + 8.1i across c and 0.54 + 8.1i along c."]}, "run_times": {"this_property": ["r²SCAN single point with independent-particle optics (10 atoms, 294 k-points, 147-point k-mesh for the optics, 172 bands, k·p interpolation between the k-points): 94 s on 4 vCPUs (AMD EPYC)."]}}